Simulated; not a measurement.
{"title": "Li dissolved in RuAl", "series": ["Guests in RuAl, on the Al site", "Guests in RuAl, on the Ru site", "Li in intermetallic compounds, on a host atom's site"], "method": "Plane-wave PAW DFT in our DFT code, in a neutral periodic cell of the ideal crystal, of fixed size, at 0 K, with no zero-point energy or spin–orbit coupling. The learned potential PET-MAD-S 1.6 proposed starting structures, and gives none of the values. r²SCAN relaxed them with quicker settings: a 2×2×2 k-mesh, a smearing of 0.2 eV, coarser grids, larger cores for a host's late metals, and plane waves that fade out around 390 eV. r²SCAN's energies are single points at those structures, on a 5×5×5 mesh (interpolated from a coarser one) with that cutoff at 450 eV and a search for lower electronic and magnetic states, and are extrapolated from a smearing of 0.1 eV to none. PBEsol, RPBE and optB86b-vdW gave single points on the coarse mesh, with spin only where r²SCAN has moments and with those structures stretched to each one's own lattice, and take r²SCAN's correction for the mesh.", "definitions": "A solution energy is that of putting one guest atom in the crystal, and is positive where that costs energy. The guest comes from body-centred cubic Li. A removed host atom goes to a reservoir at either of two limits. Each is where the host meets that pure element (hexagonal close-packed Ru; face-centred cubic Al) or, if that comes first, where the other element's vacancies cost nothing. Each method has its own limits, which are named as in r²SCAN. These are outer bounds, which ignore antisites, the host's other compounds and any that the guest would form. A relaxation volume is by how much the defect would swell a free crystal, from the cell's pressure. The strain energy is roughly what that swelling would take off the solution energy, and hasn't been taken off. A route's highest saddle includes the making of any vacancy, and so is its activation energy in equilibrium, along its easiest direction. Routes and sites that aren't listed aren't compared, and may be lower.", "known_errors": "These solution energies haven't been checked against measurements. In compounds, activation energies were on average 51% off the measured ones, and 9 of 10 were too high. That misses our mark for the values. In tests, a final mesh 1.6 times as dense moved 9 solution energies by 0.03 eV on average (0.9% of their size, and 0.06 eV at most). Cells of twice the size moved 15 solution energies by 0.05 eV on average (1.4% of their size, and 0.19 eV at most). VASP in our DFT code's place moved 9 solution energies by 0.01 eV on average (0.3% of their size, and 0.03 eV at most).", "doubts": ["Some of these results are doubtful; see the notes after them."], "host": {"name": "RuAl", "structure": "CsCl type", "space_group": "Pm-3m (221)", "r²SCAN lattice constants, Å": [2.983, 2.983, 2.983], "r²SCAN bulk modulus, GPa": 220, "supercell": "108 sites, at least 12.66 Å from their images", "formation energy, eV per atom": {"r²SCAN": -0.71, "PBEsol": -0.63, "RPBE": -0.63, "optB86b-vdW": -0.63}, "r²SCAN mean Bader charges, e": {"Ru": -2.12, "Al": 2.12}, "r²SCAN chemical potentials, in eV from the pure elements'": {"Ru-rich": {"Ru": 0.0, "Al": -1.42}, "Al-rich": {"Ru": -1.42, "Al": 0.0}}}, "sites": {"on the Ru site": {"solution energy, eV": {"against pure Ru": {"r²SCAN": 0.55, "PBEsol": 0.56, "RPBE": 0.51, "optB86b-vdW": 0.52}, "Ru-rich": {"r²SCAN": 0.55, "PBEsol": 0.56, "RPBE": 0.51, "optB86b-vdW": 0.52}, "Al-rich": {"r²SCAN": -0.87, "PBEsol": -0.69, "RPBE": -0.75, "optB86b-vdW": -0.73}}, "agreement": "r²SCAN, PBEsol, RPBE and optB86b-vdW put its value against pure Ru from 0.51 to 0.56 eV, a spread of 9% of r²SCAN's value.", "in r²SCAN": {"guest's nearest atoms' distances, Å": {"Al": [2.66, 2.66, 2.66, 2.66, 2.66, 2.66, 2.66, 2.66], "Ru": [2.94, 2.94, 2.94, 2.94, 2.94, 2.94]}, "guest's Bader charge, e": 0.83, "guest's Bader volume, Å³": 3.0, "guest's moment, μB": 0.0, "relaxation volume, Å³": 1.5, "those distances in the perfect crystal, Å": {"Al": [2.58, 2.58, 2.58, 2.58, 2.58, 2.58, 2.58, 2.58], "Ru": [2.98, 2.98, 2.98, 2.98, 2.98, 2.98]}, "guest's distance from the site, Å": 0.0, "largest move of a host atom, Å": 0.08, "strain energy of the fixed cell, eV": 0.0, "atoms around the guest (x y z from it, Å)": "Al 1.54 1.54 1.53; Al 1.54 1.54 -1.53; Al -1.54 1.54 -1.54; Al -1.54 1.54 1.54; Al 1.54 -1.54 1.53; Al 1.54 -1.54 -1.53; Al -1.54 -1.54 -1.54; Al -1.54 -1.54 1.54; Ru 0.00 0.00 2.94; Ru 0.00 0.00 -2.94; Ru 0.00 2.94 0.00; Ru -2.94 0.00 0.00; Ru 2.94 0.00 0.00; Ru 0.00 -2.94 0.00"}}, "on the Al site": {"solution energy, eV": {"against pure Al": {"r²SCAN": 2.72, "PBEsol": 2.56, "RPBE": 2.39, "optB86b-vdW": 2.45}, "Ru-rich": {"r²SCAN": 1.29, "PBEsol": 1.31, "RPBE": 1.12, "optB86b-vdW": 1.19}, "Al-rich": {"r²SCAN": 2.72, "PBEsol": 2.56, "RPBE": 2.39, "optB86b-vdW": 2.45}}, "agreement": "r²SCAN, PBEsol, RPBE and optB86b-vdW put its value against pure Al from 2.39 to 2.72 eV, a spread of 12% of r²SCAN's value.", "in r²SCAN": {"guest's nearest atoms' distances, Å": {"Ru": [2.58, 2.58, 2.58, 2.58, 2.58, 2.58, 2.58, 2.58], "Al": [2.97, 2.97, 2.97, 2.97, 2.97, 2.97]}, "guest's Bader charge, e": 0.83, "guest's Bader volume, Å³": 2.7, "guest's moment, μB": 0.0, "relaxation volume, Å³": -1.4, "those distances in the perfect crystal, Å": {"Ru": [2.58, 2.58, 2.58, 2.58, 2.58, 2.58, 2.58, 2.58], "Al": [2.98, 2.98, 2.98, 2.98, 2.98, 2.98]}, "guest's distance from the site, Å": 0.0, "largest move of a host atom, Å": 0.01, "strain energy of the fixed cell, eV": 0.0, "atoms around the guest (x y z from it, Å)": "Ru -1.49 -1.49 1.49; Ru -1.49 1.49 -1.49; Ru -1.49 -1.49 -1.49; Ru 1.49 1.49 -1.49; Ru 1.49 -1.49 1.49; Ru 1.49 -1.49 -1.49; Ru -1.49 1.49 1.49; Ru 1.49 1.49 1.49; Al 2.97 0.00 0.00; Al 0.00 2.97 0.00; Al -2.97 0.00 0.00; Al 0.00 -2.97 0.00; Al 0.00 0.00 2.97; Al 0.00 0.00 -2.97"}}}, "compared": {"Ru-rich": {"lowest of these sites": {"r²SCAN": "Ru site", "PBEsol": "Ru site", "RPBE": "Ru site", "optB86b-vdW": "Ru site"}, "each route's highest saddle over the guest on its lowest site, eV": {"by Ru vacancies": {"r²SCAN": 3.78, "PBEsol": 3.94, "RPBE": 3.54, "optB86b-vdW": 3.7}, "by Al vacancies": {"r²SCAN": 6.01, "PBEsol": 6.21, "RPBE": 5.62, "optB86b-vdW": 5.93}}, "lowest of these routes": {"r²SCAN": "by Ru vacancies", "PBEsol": "by Ru vacancies", "RPBE": "by Ru vacancies", "optB86b-vdW": "by Ru vacancies"}}, "Al-rich": {"lowest of these sites": {"r²SCAN": "Ru site", "PBEsol": "Ru site", "RPBE": "Ru site", "optB86b-vdW": "Ru site"}, "each route's highest saddle over the guest on its lowest site, eV": {"by Ru vacancies": {"r²SCAN": 2.36, "PBEsol": 2.69, "RPBE": 2.27, "optB86b-vdW": 2.45}, "by Al vacancies": {"r²SCAN": 10.28, "PBEsol": 9.96, "RPBE": 9.42, "optB86b-vdW": 9.7}}, "lowest of these routes": {"r²SCAN": "by Ru vacancies", "PBEsol": "by Ru vacancies", "RPBE": "by Ru vacancies", "optB86b-vdW": "by Ru vacancies"}}}, "notes_on_the_results": {"doubts": ["The route by Ru vacancies has doubts, which its own record lists.", "The route by Al vacancies has doubts, which its own record lists."]}, "run_times": ["r²SCAN relaxation of the perfect supercell, in our DFT code (108 atoms): 33 s on 16 vCPUs (AMD EPYC).", "r²SCAN single points at the full cutoff, on the fine mesh with a search for lower electronic states, and on the coarse mesh, in our DFT code, 3 runs (108 atoms): 963 to 1,792 s each on 16 vCPUs (AMD EPYC, Intel Xeon).", "single points in PBEsol, RPBE, optB86b-vdW, in our DFT code, 3 runs (108 atoms): 70 to 191 s each on 8 vCPUs (AMD EPYC, Intel Xeon).", "relaxations of a reference crystal or molecule in each functional, in our DFT code, 8 runs (2 to 4 atoms): 5 to 16 s each on 8 vCPUs (AMD EPYC, Intel Xeon).", "a search for single sites' forms with the learned potential PET-MAD-S 1.6, which only proposes structures, 2 runs (108 atoms): 73 to 94 s each on 4 vCPUs (AMD EPYC).", "r²SCAN relaxations of one site, in our DFT code, 2 runs (108 atoms): 74 to 86 s each on 8 vCPUs (Intel Xeon)."]}